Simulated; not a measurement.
{"formula": "BaCu(SO4)2", "space_group": "P-1", "property": "refractive index and optical absorption", "method": {"name": "r²SCAN by independent particles, moved to HSE06's gap, without excitons, local fields, phonons or spin–orbit coupling", "program": "dft", "known_error": "We have no test on magnets, and in our tests on 54 other crystals with direct gaps over 1.2 eV, it missed the refractive index measured below the gap by 3% on average."}, "notes": ["The onsets share the error of HSE06's gap. In our tests on nine magnetic oxides of copper, HSE06's gap was always wider than the measured one, by 1.4 eV on average.", "The remaining notes are on the crystal's structure and ground state.", "r²SCAN can choose the wrong magnetic order, or give one to a crystal that really has none."], "caution": "Some of these results are doubtful; see the notes after them.", "structure": {"cell": {"a": 4.765, "b": 4.898, "c": 7.852, "alpha": 87.91, "beta": 72.66, "gamma": 61.83}, "sites": [["Ba", "1a", 0, 0, 0], ["Cu", "1g", 0, 0.5, 0.5], ["S", "2i", 0.4954, 0.2619, 0.7283], ["O", "2i", 0.1763, 0.7396, 0.3343], ["O", "2i", 0.2421, 0.5195, 0.6612], ["O", "2i", 0.3725, 0.3291, 0.9281], ["O", "2i", 0.4658, 0.0424, 0.3197]], "relaxed_in": "r²SCAN", "starting_structure": "a calculated one from the Alexandria database"}, "values": {"refractive_index_at_long_wavelengths": 1.67, "electronic_permittivity": 2.79, "refractive_index_at_589_nm": 1.69, "refractive_index_at_589_nm_by_polarisation": {"at 54° from b": 1.64, "at 32° from c": 1.7, "at 13° from a": 1.72}, "birefringence_at_long_wavelengths": 0.073, "birefringence_at_589_nm": 0.083, "abbe_number": 57, "onset_of_direct_absorption_at_1_per_μm_eV": 4.16, "onset_above_band_gap_eV": 0.06, "onset_of_direct_absorption_at_10_per_μm_eV": 5.25, "direct_absorption_at_589_nm_per_μm": 0, "efficiency_of_an_ideal_solar_cell_0.5_μm_thick_by_direct_absorption_percent": 0.0}, "ground_state": {"method": "r²SCAN", "program": "dft", "energy_above_hull_meV_per_atom": 28, "magnetic_order": "antiferromagnetic"}, "notes_on_the_results": {"notes": ["Every transition is moved up by 2.80 eV, which makes the least direct gap 4.12 eV, as in HSE06. The band gap in HSE06 is 4.10 eV, and without phonons nothing is absorbed between the two.", "The transition across r²SCAN's least direct gap is forbidden or nearly so: its Kane energy 2|p|²/m is under 0.01 eV. No transition at that point up to 3.0 eV higher has a mean Kane energy of 1 eV.", "Some polarisation reaches 1 per μm at 4.13 eV, but from 4.32 to 4.64 eV none does, and only at 5.30 eV do they all. The first polarisation lies at 13° from b and the last at 42° from b, 55° apart. In between, the strongest absorption falls back to 0.00 per μm, at 4.47 eV.", "Up to 11 eV, the mean ε₂, smoothed, has peaks of 1.2 at 5.4 eV and 0.76 at 7.3 eV.", "The shift exceeds the gap that it corrects, so the strength of the absorption near the edge is uncertain. Where that absorption is strong, the index is uncertain too, even at long wavelengths. In a magnet one shift for all transitions is crude, and those within an ion's own shell, which colour many such crystals, are missing.", "A weaker band lies below the main absorption, and the onset at 1 per μm may be either's.", "The remaining notes are on the crystal's structure and ground state.", "The crystal's relaxation began in space group R-3 with 12 atoms in the primitive cell, and didn't keep that symmetry.", "Without a U, the gap in r²SCAN of a compound with moments on an open d shell can be several times too narrow."]}, "run_times": {"this_property": ["HSE06 single point with band energies (24 atoms, 30 k-points, bands at 6 k-points, spin-polarised): 64 s on 16 vCPUs (AMD EPYC).", "r²SCAN single point with independent-particle optics, 2 runs (24 atoms, 128 k-points, spin-polarised): 46 s (1 k-point for the optics, 41 empty bands) and 42 min (78 empty bands) on 16 vCPUs (AMD EPYC).", "Together these used 12 vCPU-hours."]}}